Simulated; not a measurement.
{"formula": "Ti4CrGe3", "space_group": "I4/mcm", "property": "magnetic ground state among collinear orders", "method": {"name": "r²SCAN", "program": "dft", "known_error": "On metals of V to Ni other than oxides and halides in our tests, it told rightly whether a magnet has a net moment or is an antiferromagnet in 82 of 96, made strong magnets' net moments 14% too large on average, and gave moments to 13 of 22 that have no magnetic order. Its competing phases and elements may have used any of our builds. Put on one zero, their energies agreed within 0.13 meV per atom in nine of ten, but about one magnetic run in fifty ended in another state."}, "notes": ["The moments are spins alone, and a site's is that within a sphere whose radius is about 0.4 of its atom's shortest bond.", "r²SCAN puts the magnetic metals Cr, Fe and Co too low in energy beside many of their compounds, so one that has been made can seem unstable, most of all where that element is among its competing phases.", "Plain r²SCAN's moments in the antiferromagnetic metals that we tested were about right where the measured ones are large, but 1 to 2 μB too high where those are about 2 μB or less. Plain r²SCAN also gives moments, small or large, to many metals that have no magnetic order."], "caution": "Some of these results are doubtful; see the notes after them.", "structure": {"cell": {"a": 9.926, "c": 4.995}, "sites": [["Ti", "16k", 0.0803, 0.2208, 0], ["Cr", "4b", 0, 0.5, 0.25], ["Ge", "4a", 0, 0, 0.25], ["Ge", "8h", 0.1582, 0.6582, 0]], "relaxed_in": "r²SCAN", "starting_structure": "a calculated one from the Alexandria database"}, "values": {"magnetic_order": "antiferromagnetic", "kind_of_order_is_decided_in_this_method": true, "net_moment_μB_per_formula_unit": 0.0, "site_moments_μB": {"Cr": [2.55, -2.55]}, "list_of_orders": [{"order": "the ground state's order (spins opposed in all of the Cr–Cr pairs at 2.48 Å and half at 6.97 Å)", "energy_meV_per_magnetic_atom": -209}, {"order": "spins opposed in all of the Cr–Cr pairs at 2.48 Å and none at 6.97 Å", "energy_meV_per_magnetic_atom": -204}, {"order": "spins opposed in all of the Cr–Cr pairs at 2.48 Å and all at 6.97 Å", "energy_meV_per_magnetic_atom": -184}, {"order": "parallel spins (0.1 μB on Ti and 0.9 μB on Cr)", "energy_meV_per_magnetic_atom": 0}]}, "ground_state": {"method": "r²SCAN", "program": "dft", "energy_above_hull_meV_per_atom": 21}, "notes_on_the_results": {"notes": ["By their coarse meshes of k-points, the list's energies can be several meV off.", "Spins are opposed in all of the Cr–Cr pairs at 2.50 Å.", "This is the lowest state found from 14 collinear starts. The list's distances and energies, per Cr, are from rougher runs with fewer k-points, on the structure relaxed from parallel spins. With the two compared states relaxed and with the full k-points, this state lies 250 meV per Cr below parallel spins. The list leaves out further states, from −52 up."]}}